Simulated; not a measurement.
{"what": "Modifying a surface, as before an etch: added F, on Si(111), with one F on each top Si atom", "coverage": "4 F atoms in the cell, which is 3.5 per nm², or 4/9 for each (1×1) cell of the unreconstructed face", "series": "The coverage changes, through 2, 4, 6, 8 and 12 in the cell.", "method": "Plane-wave PAW DFT in our DFT code, with a smooth cutoff centred on 570 eV, a Γ-centred 3×3 mesh, a dipole correction, and Gaussian smearing of 0.02 eV, extrapolated to zero. Slabs and gases were relaxed in r²SCAN+rVV10. RPBE, rev-vdW-DF2 and HSE06 are single points on the r²SCAN+rVV10 structures and lattice, and of those only rev-vdW-DF2 has dispersion. The cell keeps the untreated lattice, so a modified layer can be strained. Energies have no zero-point, thermal or spin–orbit terms, and none is a barrier. Each slab's energy had a search for lower electronic states, spin-polarised ones included (a lighter one in HSE06). Each gas is the lowest of a few shapes, in each functional's own lowest spin, which needn't be the measured ground state.", "starting_surface": "F₉H₉Si₅₄, over 115.2 Å². The slab was cut from the bulk crystal, with 3 bilayers and an H-capped back. The lowest bilayer and its H are held. The full, ordered layer is an idealised ending.", "search": "Basin hopping with short anneals, on the learned potentials PET-MAD-XS and PET-MAD-S (1.6), which have no spin, tried 3,268 structures, with the added atoms on the surface, in its bonds and beneath it. From the lowest, 200 more were tried on another learned potential. The lowest structures at a neighbouring coverage (after a further search) were also tried here, first on a learned potential. The structure shown was missed by this coverage's own search, and found by a further search from a neighbouring coverage's lowest. The surface's own atoms could move, but none was added or lost. A structure didn't count if a molecule had come off, if two like added atoms had bonded, if one lay among the held atoms, or if it stood over 6 Å above the starting top. DFT calculated 17 of them and relaxed 6, with PET-MAD-S choosing the optimiser's steps. The lowest in this cell needn't be the real surface's form, nor one that it can reach.", "known_errors": "This kind's check against measurements passed for structures, and missed for energies and levels. In r²SCAN+rVV10, 25 bond lengths of adatoms on metals, Si and Ge were off by a mean 1.3% (0.03 Å), and the commonest site was right in all 30 layers, though for I on Ni(100) the lowest structure was a rebuilt one, and not the measured overlayer. It overbound H, O, Cl and I on metals by a mean 12% of the bond to the free atom (0.41 eV in 14 cases, against a mark of 8%), and by 28% in the four with a halogen. On those 14, rev-vdW-DF2 erred by 12% and RPBE by 5%. They take the lowest calculated coverage, which can be below the measured one. In r²SCAN+rVV10, eight changes of a work function, ionisation energy or electron affinity were off by a mean 38% (0.51 eV, against a mark of 25%), and 11 of 12 measured signs were right. The largest error was 87% (2.6 eV), for O on diamond, where the search found a rebuilt layer that the real surface needn't have. No binding energy was checked on a semiconductor. Against nine measured enthalpies of reactions among main-group gases, the bare electronic energies were off by a mean 2% (0.16 eV) in r²SCAN+rVV10, 8% in RPBE, 5% in rev-vdW-DF2 and 2% in HSE06. Against four of tungsten's fluorides, which also lack spin–orbit coupling, r²SCAN+rVV10 overbound by a mean 7% (0.9 eV). Removal energies haven't been checked against measurements, and aren't etch rates. They can jump by several eV between coverages, with how well the hole heals. Of about 1,600 whose remaining atoms another calculation also reached, a fifth were over 10% lower with the rest in its lowest known form. RPBE's removal energies can be far below the others'. In one test each on Si, TiN and HfO₂, relaxing the slabs in RPBE at its own volume raised them by 1, 5 and 19% (up to 0.65 eV), which closed under a fifth of that difference. A second search, twice as hard and from another seed, ended over 0.05 eV a cell above or below the first in 3 of 78 plain overlayers, and in 33 of 76 rebuilt layers. Those 33 differed by a median 3% of the mean reaction energy (0.04 eV), and four by over 10%. On the same structures and one k-point, VASP differed from our DFT code by a mean 0.7% in both 173 reaction energies (0.01 eV) and 100 removal energies (0.03 eV). Lower structures can still have been missed. A rebuilt layer's shift of levels depends on the structure that its search ended in, which all the methods share. In 76 such layers a second search moved it by a mean 22% (0.24 eV) in r²SCAN+rVV10, and by up to 2 eV, with a change of sign. It moved 78 plain overlayers' shifts by a mean 4%, and seven of those by 0.05 to 0.5 eV.", "lowest_structure_in_r²SCAN+rVV10": "Back bonds broken in the cell: 7. Added atoms that lie beneath a neighbour: 0. Atoms other than H, N, O, S and halogens that lie over 1.2 Å from the starting places that they best match: 5 Si (up to 3.9 Å; 1 lifted by over 1.5 Å, and at most 2.3). New bonds among the surface's own atoms: 5 Si–Si.", "reaction_energies_eV (negative is downhill)": [{"reaction": "1/2 F₂(g) → F(surface)", "mean_from_the_starting_surface": {"r²SCAN+rVV10": -3.83, "RPBE": -3.38, "rev-vdW-DF2": -3.62, "HSE06": -3.65}, "methods_on_its_sign": "they agree", "mean_from_2_to_4_in_the_cell": {"r²SCAN+rVV10": -4.22, "RPBE": -3.92, "rev-vdW-DF2": -4.02, "HSE06": -4.13}}, {"reaction": "F(g) → F(surface)", "mean_from_the_starting_surface": {"r²SCAN+rVV10": -4.69, "RPBE": -4.36, "rev-vdW-DF2": -4.79, "HSE06": -4.42}, "methods_on_its_sign": "they agree"}, {"reaction": "HF(g) → F(surface) + 1/2 H₂(g)", "mean_from_the_starting_surface": {"r²SCAN+rVV10": -1.01, "RPBE": -0.68, "rev-vdW-DF2": -0.91, "HSE06": -0.74}, "methods_on_its_sign": "they agree"}], "taking_off_an_atom": {"about": "The energy to take one atom of the surface into the gas, alone or with ligands from within 5 Å. PET-MAD-S ranked up to 12 unlike atoms that have enough within that reach, mostly with only their own and the nearest others, and DFT relaxed what the easiest of those left behind. That had no further search, so each value is an upper bound on its reaction's energy in this cell. A lone atom was taken from a modified site. Bonds and moves are net changes, since a like atom can drop into the hole. Only these products were tried.", "from_this_surface": [{"leaves_as": "SiF₃(g)", "its_unpaired_electrons_in_r²SCAN+rVV10": 1, "energy_eV": {"r²SCAN+rVV10": 3.2, "RPBE": 2.54, "rev-vdW-DF2": 3.11, "HSE06": 2.93}, "methods_on_the_sign": "they agree", "bonds_cut": {"Si–Si": 1}, "its_ligands": "It had 3 of its 3 ligands already.", "atoms_tried": 8, "largest_move_of_the_rest_Å": 0.09, "with_the_rest_in_its_lowest_known_form": {"about": "Another calculation reached a lower structure of the remaining atoms, by taking SiF₃ off the surface with added F (4 in the cell), in another structure of that surface. Getting there from this one may take several hops, which weren't calculated.", "energy_eV": {"r²SCAN+rVV10": 2.86, "RPBE": 2.33, "rev-vdW-DF2": 2.78, "HSE06": 2.58}}}, {"leaves_as": "SiF₂(g)", "its_unpaired_electrons_in_r²SCAN+rVV10": 0, "energy_eV": {"r²SCAN+rVV10": 2.36, "RPBE": 1.5, "rev-vdW-DF2": 1.91, "HSE06": 1.95}, "methods_on_the_sign": "they agree", "bonds_cut": {"Si–Si": 1, "Si–F": 1}, "net_bonds_gained_by_the_rest": {"Si–F": 1}, "its_ligands": "It had 2 of its 2 ligands already.", "atoms_tried": 8, "largest_move_of_the_rest_Å": 1.86, "with_the_rest_in_its_lowest_known_form": {"about": "Another calculation reached a lower structure of the remaining atoms, by taking SiF₂ off the surface with added F (4 in the cell), in another structure of that surface. Getting there from this one may take several hops, which weren't calculated.", "energy_eV": {"r²SCAN+rVV10": 2.21, "RPBE": 1.66, "rev-vdW-DF2": 1.82, "HSE06": 1.87}}}, {"leaves_as": "SiF₄(g)", "its_unpaired_electrons_in_r²SCAN+rVV10": 0, "energy_eV": {"r²SCAN+rVV10": 2.19, "RPBE": 1.16, "rev-vdW-DF2": 1.94, "HSE06": 1.73}, "methods_on_the_sign": "they agree", "bonds_cut": {"Si–Si": 1, "Si–F": 1}, "net_bonds_gained_by_the_rest": {"Si–Si": 1}, "its_ligands": "It had 3 of its 4 ligands, and took 1 from other atoms.", "atoms_tried": 8, "largest_move_of_the_rest_Å": 0.96, "with_the_rest_in_its_lowest_known_form": {"about": "Another calculation reached a lower structure of the remaining atoms, by taking SiF₂ off the surface with added F (2 in the cell). Getting there from this one may take several hops, which weren't calculated.", "energy_eV": {"r²SCAN+rVV10": 0.91, "RPBE": 0.1, "rev-vdW-DF2": 0.68, "HSE06": 0.49}}}], "from_the_starting_surface": [{"leaves_as": "SiF(g)", "its_unpaired_electrons_in_r²SCAN+rVV10": 1, "energy_eV": {"r²SCAN+rVV10": 6.09, "RPBE": 4.98, "rev-vdW-DF2": 5.43, "HSE06": 6.03}, "methods_on_the_sign": "they agree", "bonds_cut": {"Si–Si": 3}, "its_ligands": "It had 1 of its 1 ligand already.", "atoms_tried": 2, "largest_move_of_the_rest_Å": 0.16, "doubts": ["Some of these results are doubtful; see the notes after them."], "notes_on_the_results": {"doubts": ["It has little or no gap in r²SCAN+rVV10, and the mesh was chosen for a slab with one."]}}]}, "the_modified_layer": {"about": "All in r²SCAN+rVV10, as means over each group. For the surface's own atoms, two numbers are the values before and after the modification. Bonds are judged by distance. A back bond joins two of the starting surface's atoms, other than H and terminal groups, and counts as broken once it's 25% longer or another atom has gone into it. ICOHP (more negative for a stronger covalent bond, and not a bond energy) and the bond order ICOBI come from our DFT code's own, still provisional projection, and compare only between bonds of the same elements. Bader's charges are left out where their basins are in doubt. Löwdin's depend on the projection, and show only trends.", "added_atoms": [{"atoms": "4 F, bonded to 1 Si", "height_over_those_Å": 0.81, "Bader_charge_e": -0.86, "Löwdin_charge_e": -0.46, "F–Si": {"length_Å": 1.58, "ICOHP_eV": -8.73, "ICOBI": 0.69}}], "lowest_and_highest_added_atom_over_the_starting_top_Å": [-0.61, 1.41], "mean_distance_to_the_nearest_like_added_atom_Å": {"F": 2.73}, "the_surface's_atoms": [{"atoms": "1 Si, bonded to 1 F of the added atoms", "rise_Å": 0.29, "Bader_charge_e": [0.88, 1.56], "change_of_Löwdin_charge_e": 0.47, "back_bonds_an_atom": {"before": 3.0, "kept": 2.0, "broken": 1.0}, "kept_back_bonds": {"to": "Si", "length_Å": [2.345, 2.38], "ICOHP_eV": [-5.7, -5.68], "ICOBI": [0.895, 0.867]}}, {"atoms": "1 lifted Si, bonded to 1 F of the added atoms", "rise_Å": 2.31, "Bader_charge_e": [0.88, 2.44], "change_of_Löwdin_charge_e": 1.0, "back_bonds_an_atom": {"before": 3.0, "kept": 0.0, "broken": 3.0, "new": {"Si": 1.0}}}, {"atoms": "1 Si, bonded to 2 F of the added atoms", "rise_Å": 1.14, "Bader_charge_e": [0.88, null], "change_of_Löwdin_charge_e": 0.98, "back_bonds_an_atom": {"before": 3.0, "kept": 1.0, "broken": 2.0}, "kept_back_bonds": {"to": "Si", "length_Å": [2.345, 2.339], "ICOHP_eV": [-5.69, -6.17], "ICOBI": [0.895, 0.872]}}], "broken_back_bonds_in_the_cell": 7}, "levels_eV": {"about": "The edges are the highest filled and lowest empty levels on the mesh, from the vacuum over the top face. The whole slab's are often states of its untreated back, so the upper half's take only levels with a third or more of their weight above about the starting slab's middle, and can jump by 1 eV or more as a level crosses that share. They are a thin slab's, which may be surface states, and aren't the bulk's ionisation energy or electron affinity.", "edges": {"r²SCAN+rVV10": {"before": {"whole_slab": [-6.69, -5.53], "upper_half": [-6.68, -5.53]}, "after": {"whole_slab": [-6.59, -5.27], "upper_half": [-6.59, -5.27]}}, "HSE06": {"before": {"whole_slab": [-7.07, -5.47], "upper_half": [-7.07, -5.47]}, "after": {"whole_slab": [-6.95, -5.21], "upper_half": [-6.95, -5.21]}}}, "rise_of_the_vacuum_level_over_the_held_atoms'_potential": {"r²SCAN+rVV10": -0.29, "RPBE": -0.28, "rev-vdW-DF2": -0.28, "HSE06": -0.29}}, "other_structures": {"others_that_r²SCAN+rVV10_relaxed_to_within_0.01_to_0.2_eV_a_cell": 1, "some_with_other_sites_or_bonds (which needn't be the next lowest)": [{"r²SCAN+rVV10_energy_above_this_one_eV_a_cell": 0.05, "added_atoms": "4 F bonded to 1 Si. Broken bonds of the surface's own: 4. New ones: 2."}]}, "structure": {"about": "Relaxed in r²SCAN+rVV10, in Cartesian Å, and without its 45 deepest atoms.", "cell": [[11.531, 0.0, 0.0], [-5.766, 9.986, 0.0], [0.0, 0.0, 30.0]], "added": ["F -0.59 1.45 13.54", "F 6.01 6.22 12.95", "F -2.02 3.58 12.20", "F 5.44 4.17 11.51"], "others": ["F 8.51 0.66 13.54", "F 4.64 9.00 13.06", "Si 9.91 0.50 12.84", "F 1.82 3.55 12.23", "F 5.76 1.19 12.20", "F 1.87 7.87 12.07", "F -1.86 7.57 12.05", "F 1.84 0.50 12.03", "F 3.70 5.87 11.95", "Si 5.26 5.74 11.67", "F 7.82 5.18 11.22", "Si 8.91 4.07 10.81", "Si 1.82 3.48 10.64", "Si 5.75 1.27 10.60", "Si 9.76 0.79 10.52", "Si 1.84 7.74 10.47", "Si -1.78 7.59 10.44", "Si 1.90 0.45 10.42", "Si 7.88 2.13 9.86", "Si 3.61 2.02 9.84", "Si 0.19 1.91 9.77", "Si -0.01 9.01 9.76", "Si 5.70 6.96 9.72", "Si 1.26 5.56 9.69", "Si -3.86 8.28 9.64", "Si -1.14 5.49 9.63", "Si 3.90 8.57 9.62"]}, "second_code": {"method": "r²SCAN+rVV10 single points on the same structures, in our DFT code and in VASP (600 eV), in eV. Both use one k-point, so they compare the codes and aren't converged values.", "1/2 F₂(g) → F(surface)": {"our DFT code": -3.66, "VASP": -3.64}, "taking off SiF₄(g)": {"our DFT code": 2.22, "VASP": 2.25}}, "run_times": ["r²SCAN+rVV10 relaxation of the starting surface in our DFT code, with other functionals' single points (72 atoms): 404 s on 16 vCPUs (AMD EPYC).", "r²SCAN+rVV10 relaxations of a gas in our DFT code, with other functionals' single points, 8 runs (1 to 5 atoms): 29 to 1,851 s each on 8 vCPUs (AMD EPYC).", "relaxations with the treatment undone, on the learned potential PET-MAD-S (1.6): 26 s on 16 vCPUs (AMD EPYC).", "r²SCAN+rVV10 relaxations of the surfaces that products leave behind, in our DFT code, with other functionals' single points, 2 runs (70 to 71 atoms): 2,530 to 6,643 s each on 16 vCPUs (AMD EPYC, Intel Xeon).", "HSE06 single points in our DFT code, from r²SCAN+rVV10's states, 2 runs (70 to 76 atoms): 51 to 85 s each on one H100.", "a look for atoms to remove, on the learned potential PET-MAD-S (1.6), 2 runs: 28 to 91 s each on 16 vCPUs (Intel Xeon).", "basin hopping on the learned potentials PET-MAD-XS and PET-MAD-S (1.6), 3 runs (76 atoms): 604 to 1,156 s each on 16 vCPUs (AMD EPYC).", "relaxations with a learned potential, and not DFT, 2 runs (76 atoms): 1 to 24 s each on one shared H100.", "r²SCAN+rVV10 relaxations of a coverage's candidates in our DFT code, with other functionals' single points, 2 runs (76 atoms): 783 to 951 s each on 16 vCPUs (AMD EPYC).", "single point with r²SCAN+rVV10 in our DFT code, 3 runs (71 to 76 atoms): 105 to 156 s each on 16 vCPUs (AMD EPYC 9755, Intel Xeon)."]}